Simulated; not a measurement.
{"subject": "A step of wet etching: the Si–C bond of Si(CH₃)₂(OH)–CH₃, attacked in water by water, with 3 further water molecules", "context": "The cluster is a free molecule that stands for one site of a low-k organosilicate, with no lattice to hold it. The etchant is met in rinses and every aqueous bath. Clusters and etchants are crossed systematically, so this needn't be a workable etch, and one step's rate isn't a film's etch rate.", "cluster_smiles": "C[Si:1](C)(O)[CH3:2]", "etchant_smiles": "[OH2:3]", "numbered_atoms": "1 is the centre, 2 leaves it, and 3 or an atom like it attacks. Protons on N, O, S and halogens are free to move, so the names are of the starting forms.", "total_charge": 0, "method": {"search": "A learned potential (OrbMol-v2), with a correction for the solvent that we fitted to DFT, searched at random for the complexes, intermediates and saddles, with protons passing directly or by way of the other molecules. It kept only paths on which the named etchant breaks the named bond, though a water may bind the centre too, and which leave the cluster's other bonds whole. So an attack by another of the molecules, on another bond or on a capping group may be faster. Most of that search ran on a quicker network that we taught to copy the potential, which then refined the lowest. All structures are closed shells, so no path by way of radicals, or of the solid's own electrons and holes, was searched.", "structures_and_vibrations": "B3LYP-D4 in PySCF, in a C-PCM continuum of water with SMD's radii (but at least 2 Å for metals), then converged the lowest candidates, followed each saddle downhill to both its ends by relaxations in short steps, and gave the vibrations, by differences of its forces. Its basis is def2-SVP on H to F, and def2-TZVP on heavier atoms without the main groups' f functions, with diffuse functions on N, chalcogens and halogens. Every structure, vibration and energy here is from DFT or beyond. ", "energies": "Final energies are single points by PySCF, in the def2-TZVPD basis with density fitting, in SMD's continuum of water at 25 °C, with SMD18's radii for Br and I and at least 2 Å for each metal. Elements past Kr have def2's scalar-relativistic core potentials, and there is no other relativity, no spin–orbit coupling and no counterpoise correction. The second continuum is C-PCM, with 1.2 times the van der Waals radii (1.32 Å for H, and at least 2.4 Å for metals) and no surface tensions. The values in a vacuum are on the same structures. There most ions with two or more negative charges don't bind their last electrons, which only the basis holds in. CCSD(T) is a composite estimate of its basis limit in a vacuum, with ωB97M-V's solvation energy added: Hartree–Fock in quadruple zeta, MP2's correlation extrapolated from triple and quadruple zeta (both by PySCF), and Psi4's DLPNO-CCSD(T) less its local MP2 in triple zeta, with its normal cut-offs, but for a tight one on pairs and looser ones on triples. The bases are jun-cc-pV(n+d)Z for H, B to F and Al to Cl, cc-pwCVnZ for the d block, and aug-cc-pwCVnZ less its highest diffuse shell for the heavier p block, with core potentials from Cu on. The d block's outer cores and the heavier p block's d shells are correlated, and other cores are frozen. On 14 small reactions of ours, the local approximation was 0.014 eV (0.6% of their mean size) from canonical CCSD(T) on average, and at most 0.04 eV (3%), and bound every complex a little too weakly.", "charges_and_bond_orders": "Charges, Wiberg's bond orders (both in intrinsic atomic orbitals) and frontier levels are ωB97M-V's in SMD. Atoms are numbered by their lines in that point's own structure, and angles are in degrees.", "free_energies": "A free energy adds to each method's energy the zero-point and thermal terms of a rigid rotor and harmonic oscillator, with Grimme's free-rotor entropy for soft modes, at 1 mol/L. Each state is the lowest arrangement that was found for it, with no symmetry number or entropy of conformers, so values are for one bond. Changes of conformer and of hydrogen bonds, the moves of protons away from an intermediate's centre or within the reactants' and products' complexes, and a metal's uptake of water are all taken to be fast.", "barriers_and_rates": "The barrier is the largest rise in free energy along the path, from the separate reactants, their complex, or any intermediate that is reached before that rise's top. B3LYP-D4, with estimated thermal terms, judges which minima off the path are so reached. But where such a minimum seemed deep enough to raise the barrier, and its way in lay within about 30 kJ/mol of that top, ωB97M-V at 25 °C settles it for all methods. Every method's barrier is along the path that is lowest by ωB97M-V, which needn't be its own lowest. Rates are Eyring's, with no tunnelling or recrossing. The continuum is that of pure water at 25 °C at every temperature, which is a rough stand-in for a hot or concentrated bath, and its own entropy is counted in the energy. Bringing molecules together costs a gas's entropy here, so a barrier from the separate reactants probably grows too fast with temperature, by roughly 15 kJ/mol in 100 K, and these rates give no reliable activation energy."}, "known_errors": "These calculations missed their check against measurements, in every method. On 31 measured rates of molecules in water, ωB97M-V's barriers are 13 kJ/mol (17%) off on average, which is over a hundredfold in rate. It orders 49 of 53 clearly different pairs of molecules' rates rightly, but its differences are about as far off as the measured ones are large. Against 19 etch rates of Si, Ge and their compounds, each taken as one site's barrier, it's 27 kJ/mol (30%) off, and orders only 16 of 21 clear pairs rightly, so it doesn't predict selectivities. Its 22 activation energies are 30 kJ/mol (51%) too low on average. No molecule tested an oxidation, fluoride's attack on Si, or any bond of Si or Ge but Si–O, and nothing tested HfO₂, ZrO₂, a low-k film or any III–V compound but AlN. In our own tests, three new searches in place of the one, with an earlier and less thorough way of following them up, moved 102 barriers by 4 kJ/mol (6%) on average, 13 of them by over 10, and by at most 26. Converging and vibrating the structures again in a triple-zeta basis on every atom moved 21 smaller cases' barriers by 1.2 kJ/mol (1.4%) on average, and by at most 4. The forces leave out the grid's response. Adding it, on a finer grid, moved 34 structures' free energies by 0.3 kJ/mol on average (0.4% of a typical barrier), and by at most 3.", "separate_reactants": {"about": "The zero of every level is the cluster alone at 1 mol/L, and the etchant together with its waters at 13.8 mol/L, which is pure water's 55.3 shared among such clusters, each in the continuum.", "cluster": {"centre": "Si2", "centre's_charge": 1.61, "centre's_neighbours": [{"atoms": "Si2–C4", "group": "CH₃, which leaves", "length_ang": 1.867, "bond_order": 0.82, "charge": -0.92}, {"atoms": "Si2–C1", "group": "CH₃", "length_ang": 1.867, "bond_order": 0.82, "charge": -0.92, "angle_from_the_leaving_atom": 110}, {"atoms": "Si2–C3", "group": "CH₃", "length_ang": 1.862, "bond_order": 0.84, "charge": -0.91, "angle_from_the_leaving_atom": 112}, {"atoms": "Si2–O5", "group": "OH", "length_ang": 1.684, "bond_order": 0.73, "charge": -0.92, "hydrogen_bonds_accepted": 0, "angle_from_the_leaving_atom": 109}], "highest_filled_eV": -10.185, "lowest_empty_eV": 0.965}, "etchant_with_its_waters": {"molecules": "4 H₂O", "highest_filled_eV": -11.552}}, "mechanism": "dissociative: the bond breaks before the new group binds", "lowest_path_found": [{"point": "the reactants' complex", "molecules": "SiC₃H₁₀O + 4 H₂O", "free_energy_at_25_C_kJ_per_mol": {"ωB97M-V": 16.5, "PBE0-D3(BJ)": 12.1, "r²SCAN-D4": 12.5, "LC-ωPBE-D3(BJ)": 15.9, "CCSD(T)": 18.2, "ωB97M-V in C-PCM": 15.4}, "energy_without_thermal_terms_by_ωB97M-V_kJ_per_mol": -27.0, "centre": "Si2", "centre's_charge": 1.59, "centre's_neighbours": [{"atoms": "Si2–C5", "group": "CH₃, which leaves", "length_ang": 1.863, "bond_order": 0.84, "charge": -0.91}, {"atoms": "Si2–C1", "group": "CH₃", "length_ang": 1.868, "bond_order": 0.81, "charge": -0.92, "angle_from_the_leaving_atom": 111}, {"atoms": "Si2–C3", "group": "CH₃", "length_ang": 1.867, "bond_order": 0.82, "charge": -0.91, "angle_from_the_leaving_atom": 112}, {"atoms": "Si2–O4", "group": "OH", "length_ang": 1.682, "bond_order": 0.73, "charge": -0.9, "hydrogen_bonds_accepted": 1, "angle_from_the_leaving_atom": 105}]}, {"point": "saddle 1", "what": "Between the two ends of its descents, Si2–C5 breaks, H16 moves from O4 to O6, H20 moves from O6 to O8 and H24 moves from O8 to C5.", "unstable_mode_per_cm": "1243i", "that_mode_mostly_changes": ["O8–H24", "C5–H24"], "free_energy_at_25_C_kJ_per_mol": {"ωB97M-V": 205.7, "PBE0-D3(BJ)": 191.1, "r²SCAN-D4": 178.4, "LC-ωPBE-D3(BJ)": 203.8, "CCSD(T)": 217.9, "ωB97M-V in C-PCM": 213.1}, "energy_without_thermal_terms_by_ωB97M-V_kJ_per_mol": 163.1, "centre": "Si2", "centre's_charge": 1.6, "centre's_neighbours": [{"atoms": "Si2–C5", "group": "CH₄, which leaves", "length_ang": 2.06, "bond_order": 0.45, "charge": -0.9}, {"atoms": "Si2–C1", "group": "CH₃", "length_ang": 1.863, "bond_order": 0.82, "charge": -0.91, "angle_from_the_leaving_atom": 98}, {"atoms": "Si2–C3", "group": "CH₃", "length_ang": 1.862, "bond_order": 0.82, "charge": -0.92, "angle_from_the_leaving_atom": 105}, {"atoms": "Si2–O4", "group": "O", "length_ang": 1.595, "bond_order": 1.01, "charge": -1.05, "hydrogen_bonds_accepted": 2, "angle_from_the_leaving_atom": 111}], "other_changing_bonds": [{"atoms": "C5–H24", "length_ang": 1.335, "bond_order": 0.46}, {"atoms": "O8–H24", "length_ang": 1.349, "bond_order": 0.32}]}, {"point": "intermediate 1", "what": "an intermediate with the bond broken and nothing in its place", "molecules": "SiC₂H₆O + CH₄ + 4 H₂O", "free_energy_at_25_C_kJ_per_mol": {"ωB97M-V": 113.7, "PBE0-D3(BJ)": 115.3, "r²SCAN-D4": 108.0, "LC-ωPBE-D3(BJ)": 123.2, "CCSD(T)": 118.0, "ωB97M-V in C-PCM": 121.4}, "energy_without_thermal_terms_by_ωB97M-V_kJ_per_mol": 87.3, "centre": "Si2", "centre's_charge": 1.68, "centre's_neighbours": [{"atoms": "Si2–C5", "group": "CH₄, which leaves", "length_ang": 3.173, "bond_order": 0, "charge": -0.69}, {"atoms": "Si2–C1", "group": "CH₃", "length_ang": 1.835, "bond_order": 0.88, "charge": -0.93, "angle_from_the_leaving_atom": 90}, {"atoms": "Si2–C3", "group": "CH₃", "length_ang": 1.835, "bond_order": 0.88, "charge": -0.93, "angle_from_the_leaving_atom": 91}, {"atoms": "Si2–O4", "group": "O", "length_ang": 1.55, "bond_order": 1.29, "charge": -0.98, "hydrogen_bonds_accepted": 2, "angle_from_the_leaving_atom": 93}], "imaginary_modes_counted_as_real_per_cm": ["12i"]}, {"point": "held point 1", "what": "No lower saddle was found for this part, in which Si2–O7 forms, H21 moves from O6 to O4, H23 moves from O7 to O9 and H26 moves from O9 to O6. In its place this is the structure relaxed with Si2–O7 held apart, from which DFT falls to the bonded side when it's let go.", "force_left_on_that_bond_eV_per_ang": 0.12, "free_energy_at_25_C_kJ_per_mol": {"ωB97M-V": 115.0, "PBE0-D3(BJ)": 118.6, "r²SCAN-D4": 109.7, "LC-ωPBE-D3(BJ)": 124.7, "CCSD(T)": 119.9, "ωB97M-V in C-PCM": 119.3}, "energy_without_thermal_terms_by_ωB97M-V_kJ_per_mol": 89.9, "centre": "Si2", "centre's_charge": 1.66, "centre's_neighbours": [{"atoms": "Si2–C5", "group": "CH₄, which leaves", "length_ang": 3.222, "bond_order": 0, "charge": -0.69}, {"atoms": "Si2–C1", "group": "CH₃", "length_ang": 1.836, "bond_order": 0.87, "charge": -0.93, "angle_from_the_leaving_atom": 89}, {"atoms": "Si2–C3", "group": "CH₃", "length_ang": 1.835, "bond_order": 0.88, "charge": -0.93, "angle_from_the_leaving_atom": 90}, {"atoms": "Si2–O4", "group": "O", "length_ang": 1.551, "bond_order": 1.28, "charge": -0.99, "hydrogen_bonds_accepted": 2, "angle_from_the_leaving_atom": 95}, {"atoms": "Si2–O7", "group": "OH₂", "length_ang": 3.366, "bond_order": 0, "charge": -0.8, "hydrogen_bonds_accepted": 1, "angle_from_the_leaving_atom": 179}], "other_imaginary_modes_counted_as_real_per_cm": ["29i"]}, {"point": "the products' complex", "molecules": "SiC₂H₈O₂ + CH₄ + 3 H₂O", "free_energy_at_25_C_kJ_per_mol": {"ωB97M-V": -84.4, "PBE0-D3(BJ)": -79.5, "r²SCAN-D4": -89.2, "LC-ωPBE-D3(BJ)": -80.8, "CCSD(T)": -82.6, "ωB97M-V in C-PCM": -85.1}, "energy_without_thermal_terms_by_ωB97M-V_kJ_per_mol": -118.8, "centre": "Si2", "centre's_charge": 1.72, "centre's_neighbours": [{"atoms": "Si2–C5", "group": "CH₄, which leaves", "length_ang": 4.39, "bond_order": 0, "charge": -0.67}, {"atoms": "Si2–C1", "group": "CH₃", "length_ang": 1.854, "bond_order": 0.81, "charge": -0.93}, {"atoms": "Si2–C3", "group": "CH₃", "length_ang": 1.854, "bond_order": 0.82, "charge": -0.93}, {"atoms": "Si2–O4", "group": "OH", "length_ang": 1.65, "bond_order": 0.78, "charge": -0.94, "hydrogen_bonds_accepted": 0}, {"atoms": "Si2–O7", "group": "OH", "length_ang": 1.68, "bond_order": 0.7, "charge": -0.88, "hydrogen_bonds_accepted": 1}], "imaginary_modes_counted_as_real_per_cm": ["12i"]}], "barrier": {"at_25_C_kJ_per_mol": {"ωB97M-V": 205.7, "PBE0-D3(BJ)": 191.1, "r²SCAN-D4": 178.4, "LC-ωPBE-D3(BJ)": 203.8, "CCSD(T)": 217.9, "ωB97M-V in C-PCM": 213.1}, "range_over_the_methods_kJ_per_mol": 39.5, "that_range_as_percent_of_ωB97M-V's_barrier": 19, "by_ωB97M-V_it_runs": "from the separate reactants to saddle 1", "its_parts_by_ωB97M-V_kJ_per_mol": {"energy_in_a_vacuum": 165.4, "the_continuum": -2.3, "zero_point_energy": -3.0, "thermal_enthalpy": -2.8, "minus_T_times_entropy": 48.4}, "the_same_rise_by_the_structures'_B3LYP-D4_kJ_per_mol": 196.6}, "rates": [{"celsius": 25, "barrier_by_ωB97M-V_kJ_per_mol": 205.7, "log10_of_the_rate_per_second_in_pure_water": {"ωB97M-V": -23.2, "PBE0-D3(BJ)": -20.7, "r²SCAN-D4": -18.5, "LC-ωPBE-D3(BJ)": -22.9, "CCSD(T)": -25.4, "ωB97M-V in C-PCM": -24.5}}, {"celsius": 80, "barrier_by_ωB97M-V_kJ_per_mol": 215.3, "log10_of_the_rate_per_second_in_pure_water": {"ωB97M-V": -19.0, "PBE0-D3(BJ)": -16.8, "r²SCAN-D4": -14.9, "LC-ωPBE-D3(BJ)": -18.7, "CCSD(T)": -20.8, "ωB97M-V in C-PCM": -20.1}}, {"celsius": 160, "barrier_by_ωB97M-V_kJ_per_mol": 229.4, "log10_of_the_rate_per_second_in_pure_water": {"ωB97M-V": -14.7, "PBE0-D3(BJ)": -12.9, "r²SCAN-D4": -11.4, "LC-ωPBE-D3(BJ)": -14.5, "CCSD(T)": -16.2, "ωB97M-V in C-PCM": -15.6}}], "another_path": {"mechanism": "direct: no adduct of the new group was found to lie on the path", "points": ["the reactants' complex", {"point": "saddle 2", "what": "Between the two ends of its descents, Si2–O8 forms, Si2–C5 breaks, H16 moves from O4 to O7, H22 moves from O7 to O9 and H27 moves from O9 to C5.", "unstable_mode_per_cm": "1290i", "that_mode_mostly_changes": ["O9–H27", "C5–H27"], "free_energy_at_25_C_kJ_per_mol": {"ωB97M-V": 211.0, "PBE0-D3(BJ)": 196.0, "r²SCAN-D4": 185.5, "LC-ωPBE-D3(BJ)": 206.5, "CCSD(T)": 221.8, "ωB97M-V in C-PCM": 223.7}, "energy_without_thermal_terms_by_ωB97M-V_kJ_per_mol": 180.2, "centre": "Si2", "centre's_charge": 1.6, "centre's_neighbours": [{"atoms": "Si2–C5", "group": "CH₄, which leaves", "length_ang": 2.043, "bond_order": 0.48, "charge": -0.91}, {"atoms": "Si2–C1", "group": "CH₃", "length_ang": 1.864, "bond_order": 0.81, "charge": -0.92, "angle_from_the_leaving_atom": 107}, {"atoms": "Si2–C3", "group": "CH₃", "length_ang": 1.863, "bond_order": 0.82, "charge": -0.9, "angle_from_the_leaving_atom": 99}, {"atoms": "Si2–O4", "group": "O", "length_ang": 1.597, "bond_order": 1.0, "charge": -1.05, "hydrogen_bonds_accepted": 2, "angle_from_the_leaving_atom": 111}], "other_changing_bonds": [{"atoms": "O4–H16", "length_ang": 1.541, "bond_order": 0.18}, {"atoms": "C5–H27", "length_ang": 1.354, "bond_order": 0.43}, {"atoms": "O7–H16", "length_ang": 1.025, "bond_order": 0.66}, {"atoms": "O9–H27", "length_ang": 1.324, "bond_order": 0.34}]}, "the products' complex"], "barrier_at_25_C_kJ_per_mol": {"ωB97M-V": 211.0, "PBE0-D3(BJ)": 196.0, "r²SCAN-D4": 185.5, "LC-ωPBE-D3(BJ)": 206.5, "CCSD(T)": 221.8, "ωB97M-V in C-PCM": 223.7}}, "net_reaction": {"about": "That bond's reaction with the neutral reagent, between separate molecules in the continuum with no explicit water, each at 1 mol/L but for water, which is pure. Against eight measured equilibria, ωB97M-V's net reactions are 28 kJ/mol (109%) too favourable for the four in which HF replaces a borate's OH, and 6 (47%) off on average for the rest.", "smiles": "C[Si](C)(C)O + O >> C + C[Si](C)(O)O", "free_energy_at_25_C_kJ_per_mol": {"ωB97M-V": -106.1, "PBE0-D3(BJ)": -99.4, "r²SCAN-D4": -109.3, "LC-ωPBE-D3(BJ)": -101.0, "CCSD(T)": -105.1, "ωB97M-V in C-PCM": -112.9}, "energy_without_thermal_terms_by_ωB97M-V_kJ_per_mol": -96.5}, "starts_in_the_search": 9176, "series": ["Si–CH₃, with OH or CH₃ on the centre, in which what changes is the number of CH₃ groups on the centre", "Si(CH₃)₂(OH)–CH₃ with each etchant"], "structures_ang": {"the separate cluster": ["C 0.911 1.222 0.912", "Si -0.200 0.143 -0.131", "C 0.673 -0.459 -1.662", "C -0.860 -1.277 0.886", "O -1.486 1.062 -0.714", "H 0.367 1.624 1.784", "H 1.302 2.073 0.330", "H 1.771 0.643 1.290", "H 1.034 0.386 -2.272", "H 1.545 -1.077 -1.388", "H 0.004 -1.074 -2.286", "H -1.527 -1.919 0.288", "H -0.032 -1.901 1.262", "H -1.428 -0.909 1.757", "H -2.073 1.462 -0.056"], "the reactants' complex": ["C 0.582 -1.143 -1.133", "Si -0.735 -1.305 0.183", "C -2.391 -1.661 -0.602", "O -0.836 0.136 1.045", "C -0.275 -2.600 1.441", "O 2.795 1.695 -0.056", "O 1.475 0.943 2.215", "O -1.479 2.302 -0.435", "O 0.882 2.699 -1.725", "H 1.569 -0.946 -0.684", "H 0.350 -0.317 -1.824", "H 0.655 -2.071 -1.724", "H -2.678 -0.855 -1.298", "H -2.355 -2.604 -1.174", "H -3.182 -1.754 0.160", "H 1.594 2.349 -1.128", "H -0.166 -3.586 0.958", "H -1.047 -2.687 2.223", "H 0.682 -2.354 1.929", "H 2.343 1.427 0.785", "H 1.101 3.633 -1.860", "H 0.594 0.664 1.853", "H -1.107 0.933 0.517", "H 1.283 1.681 2.813", "H -2.141 2.076 -1.106", "H -0.645 2.479 -0.943", "H 3.131 0.867 -0.431"], "saddle 1": ["C -0.284 2.964 0.099", "Si 0.324 1.230 -0.208", "C 2.152 1.204 -0.567", "O -0.580 0.398 -1.224", "C 0.137 0.504 1.712", "O 0.620 -1.706 -2.142", "O -1.473 -2.874 1.097", "O 0.884 -1.758 0.531", "O -2.666 -0.902 -0.313", "H -0.234 3.527 -0.849", "H 0.332 3.490 0.845", "H -1.331 2.966 0.441", "H 2.714 1.743 0.213", "H 2.339 1.706 -1.531", "H 2.547 0.179 -0.636", "H 0.136 -0.845 -1.909", "H 0.743 1.334 2.107", "H 0.346 -0.304 2.439", "H -0.938 0.708 1.825", "H 0.924 -1.811 -0.464", "H 1.387 -1.441 -2.671", "H -1.634 -3.731 0.675", "H -1.987 -2.212 0.558", "H 0.550 -0.527 0.973", "H 0.062 -2.278 0.772", "H -3.187 -1.181 -1.081", "H -1.884 -0.385 -0.692"], "intermediate 1": ["C -0.531 2.959 0.008", "Si 0.526 1.659 -0.740", "C 2.341 1.843 -0.542", "O -0.080 0.527 -1.607", "C 0.329 -0.029 1.940", "O 1.208 -1.877 -2.003", "O -2.132 -2.545 0.574", "O 0.502 -3.261 0.348", "O -2.525 -0.485 -1.171", "H -0.142 3.251 0.996", "H -1.577 2.630 0.094", "H -0.492 3.850 -0.645", "H 2.586 2.097 0.501", "H 2.674 2.684 -1.177", "H 2.877 0.932 -0.846", "H 0.766 -1.004 -1.889", "H 0.620 0.968 2.301", "H 0.240 -0.710 2.799", "H -0.643 0.019 1.429", "H -0.442 -2.990 0.479", "H 0.980 -2.372 -1.185", "H -2.360 -2.204 1.451", "H -2.292 -1.787 -0.047", "H 1.097 -0.426 1.259", "H 0.982 -2.837 1.075", "H -1.637 -0.091 -1.385", "H -2.875 -0.802 -2.017"], "held point 1": ["C -0.199 0.301 -1.811", "Si 0.708 0.280 -0.215", "C 2.456 -0.276 -0.260", "O 0.000 0.629 1.121", "C 1.666 3.300 -0.801", "O -2.685 0.552 1.124", "O -0.375 -2.848 0.394", "O 0.021 -1.571 2.868", "O -2.822 -1.807 -0.263", "H -1.136 0.870 -1.737", "H -0.438 -0.743 -2.082", "H 0.436 0.719 -2.608", "H 3.004 0.261 -1.051", "H 2.955 -0.129 0.708", "H 2.470 -1.351 -0.514", "H -2.975 0.447 2.043", "H 0.566 3.271 -0.765", "H 2.085 2.923 0.144", "H 1.988 4.342 -0.939", "H 0.048 -0.701 2.413", "H -1.693 0.635 1.173", "H -0.307 -3.774 0.120", "H -1.285 -2.557 0.133", "H 2.032 2.698 -1.645", "H -0.113 -2.187 2.116", "H -2.836 -0.962 0.257", "H -3.571 -2.322 0.074"], "the products' complex": ["C -1.640 -1.801 0.194", "Si -1.702 0.050 0.108", "C -3.372 0.777 0.457", "O -1.240 0.619 -1.371", "C 2.109 2.223 -0.073", "O 1.558 -1.018 1.875", "O -0.607 0.549 1.281", "O 2.246 -1.928 -0.606", "O 1.009 -0.389 -2.482", "H -1.891 -2.157 1.206", "H -0.635 -2.173 -0.062", "H -2.359 -2.244 -0.514", "H -3.334 1.878 0.440", "H -3.733 0.461 1.449", "H -4.107 0.448 -0.296", "H -0.406 0.259 -1.773", "H 1.257 2.365 -0.752", "H 2.946 2.861 -0.392", "H 1.810 2.492 0.950", "H 0.799 -0.409 1.701", "H 2.259 -0.452 2.232", "H 2.418 1.168 -0.096", "H -0.423 1.498 1.358", "H 1.931 -2.843 -0.656", "H 2.007 -1.622 0.306", "H 1.470 -0.943 -1.801", "H 1.630 0.328 -2.683"], "saddle 2": ["C 1.838 0.172 0.030", "Si 0.107 -0.409 0.403", "C 0.003 -2.265 0.283", "O -1.053 0.347 -0.392", "C -0.160 -0.210 2.419", "O -1.773 -0.664 -2.697", "O -0.992 2.900 -0.459", "O 0.708 -1.453 -3.611", "O 0.168 2.360 1.798", "H 1.934 1.266 0.082", "H 2.569 -0.278 0.721", "H 2.102 -0.144 -0.995", "H 0.775 -2.759 0.894", "H -0.986 -2.635 0.599", "H 0.158 -2.558 -0.768", "H -1.044 1.880 -0.548", "H -0.192 0.452 3.307", "H 0.655 -0.907 2.669", "H -1.137 -0.715 2.442", "H -2.344 -1.425 -2.515", "H -1.533 -0.290 -1.790", "H -0.265 2.694 0.941", "H -0.375 3.196 -1.145", "H -0.184 -1.185 -3.278", "H 1.315 -1.220 -2.893", "H -0.302 2.791 2.531", "H 0.007 1.057 1.972"]}, "run_times": ["search by a learned potential (OrbMol-v2) plus a model of solvation (27 atoms): 905 s on 32 vCPUs (AMD EPYC).", "convergence of saddles, with the descents to their ends, by B3LYP-D4 in C-PCM water, in PySCF, 3 runs (27 atoms): 521 to 1,200 s each on 8 vCPUs (AMD EPYC, Intel Xeon).", "relaxation of the lowest candidates by B3LYP-D4 in C-PCM water, in PySCF, 3 runs (27 atoms): 296 to 460 s each on 8 vCPUs (AMD EPYC, Intel Xeon).", "vibrations by B3LYP-D4 in C-PCM water, in PySCF, 6 runs (27 atoms): 440 to 643 s each on 16 vCPUs (AMD EPYC, Intel Xeon).", "def2-TZVPD single points in PySCF, in four functionals in SMD water, and in ωB97M-V also in C-PCM and a vacuum, 12 runs (3 to 27 atoms): 18 to 976 s each on 4 vCPUs (AMD EPYC, Intel Xeon).", "search by a learned potential (OrbMol-v2) plus a model of solvation, 3 runs (12 to 15 atoms): 20 to 287 s each on 16 vCPUs (AMD EPYC, Intel Xeon).", "relaxation of the lowest candidates by B3LYP-D4 in C-PCM water, in PySCF, 5 runs (3 to 15 atoms): 17 to 133 s each on 4 vCPUs (AMD EPYC).", "vibrations by B3LYP-D4 in C-PCM water, in PySCF, 5 runs (3 to 15 atoms): 7 to 264 s each on 4 vCPUs (AMD EPYC, Intel Xeon).", "search by a learned potential (OrbMol-v2) plus a model of solvation, 2 runs (3 to 5 atoms): 10 to 12 s each on 4 vCPUs (AMD EPYC)."]}